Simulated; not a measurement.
{"formula": "Y2Sc2BiSb", "space_group": "I4mm", "property": "magnetic ground state among collinear orders", "method": {"name": "r²SCAN+rVV10", "program": "dft", "known_error": "On metals with no moment on V to Ni or in an f shell in our tests, it told rightly whether a magnet has a net moment or is an antiferromagnet in 4 of 7, gave moments to 7 of 18 that have no magnetic order, and made weak magnets' moments several times too large. Its competing phases and elements may have used any of our builds. Put on one zero, their energies agreed within 0.13 meV per atom in nine of ten, but about one magnetic run in fifty ended in another state."}, "notes": ["The moments are spins alone, and a site's is that within a sphere whose radius is about 0.4 of its atom's shortest bond.", "A label such as Y1 counts that element's sites, in the structure's order.", "The values with spin–orbit coupling rest on a further run, with no atom moved and the spins started along c. All the others leave it out.", "r²SCAN+rVV10 can give a metal moments that are too large, or that the real one lacks, and can choose the wrong order."], "caution": "Some of these results are doubtful; see the notes after them.", "structure": {"cell": {"a": 4.365, "c": 16.538}, "sites": [["Y", "2a", 0, 0, 0], ["Y", "2a", 0, 0, 0.3532], ["Sc", "4b", 0, 0.5, 0.1725], ["Bi", "2a", 0, 0, 0.8064], ["Sb", "2a", 0, 0, 0.5435]], "relaxed_in": "r²SCAN+rVV10", "starting_structure": "a calculated one from the Open Quantum Materials Database"}, "values": {"magnetic_order": "ferromagnetic", "kind_of_order_is_decided_in_this_method": true, "net_moment_μB_per_formula_unit": 2.85, "magnetisation_T": 0.21, "site_moments_μB": {"Y1": 0.22, "Y2": 0.22, "Sc": 0.64, "Bi": -0.03, "Sb": -0.04}, "spin_polarisation_at_fermi_level_percent": -2, "with_spin_orbit": {"sizes_of_spin_moments_μB": {"Y": 0.25, "Sc": 0.65}, "net_spin_moment_μB_per_formula_unit": 3.02}, "without_it_on_the_same_k_points": {"sizes_of_spin_moments_μB": {"Y": 0.25, "Sc": 0.64}, "net_spin_moment_μB_per_formula_unit": 3.01}, "list_of_orders": [{"order": "parallel spins", "energy_meV_per_magnetic_atom": 0}, {"order": "another order (no moment on Y)", "energy_meV_per_magnetic_atom": 14.4}, {"order": "spins opposed in all of the other Sc–Sc pairs at 4.36 Å (0.1 μB on Y and 0.7 μB on only half of the Sc)", "energy_meV_per_magnetic_atom": 39}]}, "ground_state": {"method": "r²SCAN+rVV10", "program": "dft", "energy_above_hull_meV_per_atom": 22}, "notes_on_the_results": {"notes": ["By their coarse meshes of k-points, the list's energies can be several meV off.", "The polarisation is averaged over about 0.1 eV, and is negative since it favours the minority spin.", "This is the lowest state found from ten collinear starts. The list's distances and energies, per Sc, are from rougher runs with fewer k-points, on the structure relaxed from parallel spins. With the two compared states relaxed and with the full k-points, the best other state lies 12.9 meV per Sc higher. The list leaves out further states, from +40 up."]}}